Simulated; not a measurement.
{"material": "amorphous Sc₀.₉Al₀.₁O₁.₅ on monolayer WSe₂", "family": "amorphous insulators on monolayer channels", "design": {"channel": "WSe2", "host": "Sc", "guest": "Al", "share": 0.1, "nitrogen": 0}, "what": "one periodic stack of amorphous Sc₀.₉Al₀.₁O₁.₅ and monolayer WSe₂, with two interfaces", "formula": "Al5Sc45W12H8O79Se24", "method": "A stack is periodic, with one perfect trigonal prismatic sheet of 12 formula units between the two faces of a film of the insulator. The film was melted and quenched alone by the learned potential PET-MAD, with every mass set to 25 u, and four hydrogens on each face, which extra anions balance (two H₂O in an oxide). Restraints kept it within 21 Å, the anions apart, and each hydrogen on an anion near its face. That potential, with D3's dispersion, laid the sheet on the film and set the stack's height. Then r²SCAN+rVV10 relaxed its atoms for up to about eight steps at Γ, and r²SCAN at one other k-point lined up the sheet and the film's middle by the potentials at their atoms. The insulator's edges are medians over 6 cells of the glass alone, which PET-MAD quenched and r²SCAN relaxed. They are from PBE0 with 1/ε∞ of exact exchange, in one snapshot of PET-MAD's zero-point and 300 K vibrations. The sheet is cut from the 2H crystal, as r²SCAN+rVV10 relaxes that. Its edges are the free sheet's in HSE06, each moved as spin–orbit coupling moves r²SCAN's. The code is our DFT code, but for the crystal, the spin–orbit shifts and the glass's ε∞, which are VASP's.", "check_against_measurements": {"summary": "This method failed its check, against 20 barriers for holes by photoemission on MoS₂ and WS₂ of one or more layers. A change of insulator was 1.31 eV off (root mean square), where 0.5 was allowed and predicting no change gives 1.28. The values were 1.0 eV off, and the worst, one each of TiO₂ and ZnO, 2.5 eV. Three changes of channel on silica were 0.95 eV off, against 0.57. Six conduction edges by internal photoemission were from 0.4 eV too low to 1.4 eV too high. These figures are from before hydrogen was tethered to the anions in the melt. The channel's gap, which the barrier for electrons subtracts, is unchecked, as are the density, the permittivity and the bonds.", "properties": {}}, "caveats": ["The barriers rest on the dipoles of the film's faces, which the potential and the assumed amount of hydrogen set, and the standard errors leave that out. The potential feels no long-range field, and nothing keeps a film unpolarised. So a stack's barriers are for the film's middle, between faces whose own can differ by 2 eV. An insulator that is grown on a sheet may meet it quite differently, and its screening of the sheet's gap isn't included.", "A stack has a gap if r²SCAN gives it over 0.3 eV at its one k-point. The others are averaged in, and the mean is unsound if they are the majority.", "By our own rule, a cell is partly crystallised if its cations' strongest Bragg peak is over half a perfect crystal's. Glassy ones have 0.15 to 0.4 of it, and some lie between.", "The hybrid's gaps of these glasses can miss those of real films by about 2 eV either way. Silica's is 9.9 eV against a measured 8.9 (Afanas'ev and Stesmans, 2000).", "The quick quench leaves defects in some films, such as molecules of water, or silicon with under four anions."], "this_stack": {"electron_barrier_ev": 1.841, "hole_barrier_ev": 2.356, "r2scan_gap_at_one_k_point_ev": 2.277}, "mean_of_all_stacks": {"electron_barrier_ev": 2.127, "hole_barrier_ev": 2.07, "percent_with_a_gap": 100.0}, "partly_crystallised": false, "strongest_bragg_peak_of_the_cations": 0.252, "closest_pair_across_without_hydrogen": {"atoms": "Se–Sc", "angstrom": 3.03}, "hydrogens_on_no_anion": 0, "oxygens_with_two_or_more_hydrogens": 0, "quench_ps": 14.4, "structure_from_learned_potential": {"lattice_angstrom": [[11.424, 0.0, 0.0], [-5.712, 9.894, 0.0], [0.0, 0.0, 23.888]], "sites_fractional": [["W", 0.1587, 0.6942, 0.068], ["Se", 0.8271, 0.3623, 0.9966], ["Se", 0.8242, 0.3622, 0.1353], ["W", 0.3246, 0.0284, 0.067], ["Se", 0.9936, 0.6955, 0.9978], ["Se", 0.9904, 0.6936, 0.1367], ["W", 0.1585, 0.1939, 0.0683], ["Se", 0.8257, 0.8607, 0.9974], ["Se", 0.825, 0.8609, 0.1375], ["W", 0.3253, 0.5283, 0.0679], ["Se", 0.9927, 0.1933, 0.9987], ["Se", 0.9911, 0.1948, 0.1374], ["W", 0.4911, 0.8595, 0.0671], ["Se", 0.1591, 0.5282, 0.9981], ["Se", 0.1578, 0.5273, 0.1375], ["W", 0.4919, 0.3628, 0.0665], ["Se", 0.1579, 0.0279, 0.9978], ["Se", 0.1585, 0.0271, 0.1374], ["W", 0.6585, 0.6947, 0.0672], ["Se", 0.3234, 0.3608, 0.9979], ["Se", 0.3261, 0.3614, 0.1374], ["W", 0.8262, 0.0269, 0.0673], ["Se", 0.4913, 0.6934, 0.9976], ["Se", 0.4928, 0.6952, 0.1375], ["W", 0.6586, 0.1966, 0.0655], ["Se", 0.3246, 0.8604, 0.9979], ["Se", 0.3263, 0.8631, 0.1372], ["W", 0.8246, 0.5286, 0.0663], ["Se", 0.4906, 0.1948, 0.9966], ["Se", 0.4922, 0.1969, 0.135], ["W", 0.9917, 0.8614, 0.0675], ["Se", 0.6585, 0.5288, 0.9967], ["Se", 0.6587, 0.5283, 0.1364], ["W", 0.9924, 0.3616, 0.0673], ["Se", 0.6588, 0.0269, 0.9975], ["Se", 0.6586, 0.0298, 0.1343], ["O", 0.9986, 0.0862, 0.6631], ["O", 0.233, 0.763, 0.4103], ["O", 0.0374, 0.0696, 0.2641], ["O", 0.4216, 0.0342, 0.4761], ["O", 0.5282, 0.7047, 0.5017], ["O", 0.3405, 0.7604, 0.278], ["O", 0.7528, 0.3717, 0.6286], ["Al", 0.5586, 0.8307, 0.5564], ["Sc", 0.4248, 0.4284, 0.7927], ["O", 0.7723, 0.6273, 0.6025], ["Sc", 0.3336, 0.5009, 0.2954], ["Sc", 0.9409, 0.5288, 0.6335], ["O", 0.0053, 0.6443, 0.2734], ["O", 0.9515, 0.9546, 0.7639], ["Sc", 0.5282, 0.8241, 0.318], ["O", 0.222, 0.1736, 0.4625], ["Sc", 0.9018, 0.6961, 0.5317], ["Sc", 0.0338, 0.0905, 0.4214], ["O", 0.5554, 0.2205, 0.5621], ["Sc", 0.114, 0.6872, 0.479], ["Sc", 0.3966, 0.2016, 0.5055], ["O", 0.2707, 0.1994, 0.6753], ["O", 0.7214, 0.9496, 0.3605], ["Sc", 0.5121, 0.2594, 0.2991], ["O", 0.3005, 0.7262, 0.5226], ["O", 0.8082, 0.3452, 0.7611], ["Sc", 0.6942, 0.1733, 0.6209], ["O", 0.7073, 0.5277, 0.5023], ["Sc", 0.0979, 0.0129, 0.6082], ["O", 0.659, 0.6689, 0.4107], ["O", 0.6777, 0.2821, 0.3521], ["O", 0.4185, 0.5208, 0.7206], ["Sc", 0.6612, 0.8441, 0.4334], ["Sc", 0.1993, 0.3152, 0.5084], ["O", 0.7147, 0.8764, 0.5904], ["O", 0.5648, 0.164, 0.6873], ["Sc", 0.3789, 0.9569, 0.2634], ["O", 0.6999, 0.9698, 0.2611], ["O", 0.3448, 0.951, 0.6467], ["O", 0.1635, 0.3757, 0.2577], ["Sc", 0.167, 0.6787, 0.3282], ["Sc", 0.6742, 0.3786, 0.7139], ["O", 0.3577, 0.7398, 0.7163], ["O", 0.339, 0.1132, 0.2568], ["O", 0.4569, 0.705, 0.6126], ["Sc", 0.4761, 0.9641, 0.7125], ["O", 0.7633, 0.2884, 0.4697], ["O", 0.4374, 0.4037, 0.3249], ["Sc", 0.8563, 0.9466, 0.3038], ["Sc", 0.9177, 0.7727, 0.7387], ["O", 0.4996, 0.9968, 0.334], ["Sc", 0.5378, 0.5368, 0.4783], ["O", 0.7807, 0.5499, 0.3677], ["O", 0.2857, 0.0807, 0.5716], ["Sc", 0.0219, 0.258, 0.6199], ["O", 0.62, 0.9143, 0.7239], ["Al", 0.9051, 0.2882, 0.727], ["O", 0.8486, 0.1987, 0.5652], ["O", 0.1634, 0.2312, 0.3547], ["O", 0.3294, 0.4924, 0.8485], ["Sc", 0.1119, 0.1253, 0.7368], ["O", 0.8103, 0.1538, 0.6786], ["O", 0.5387, 0.9788, 0.5753], ["O", 0.0993, 0.5081, 0.4555], ["O", 0.2496, 0.545, 0.3593], ["O", 0.0756, 0.7391, 0.7637], ["O", 0.957, 0.5429, 0.546], ["O", 0.1218, 0.4113, 0.5557], ["O", 0.8369, 0.3065, 0.259], ["O", 0.3363, 0.4569, 0.449], ["O", 0.0583, 0.8726, 0.6724], ["O", 0.5208, 0.6564, 0.2877], ["Sc", 0.3599, 0.9646, 0.3919], ["O", 0.676, 0.9729, 0.4951], ["Sc", 0.0652, 0.3866, 0.3855], ["O", 0.9867, 0.2096, 0.7608], ["O", 0.9294, 0.1988, 0.3333], ["O", 0.4773, 0.7844, 0.3989], ["O", 0.8744, 0.9318, 0.4606], ["Sc", 0.3197, 0.9141, 0.5584], ["Sc", 0.523, 0.7255, 0.6922], ["O", 0.0121, 0.3231, 0.8855], ["Sc", 0.2605, 0.5968, 0.5864], ["O", 0.7551, 0.7867, 0.6903], ["O", 0.221, 0.89, 0.3197], ["Sc", 0.343, 0.3025, 0.3949], ["Sc", 0.6365, 0.578, 0.3162], ["Sc", 0.617, 0.1084, 0.5031], ["O", 0.327, 0.9611, 0.7574], ["Sc", 0.1214, 0.3505, 0.8216], ["Al", 0.0704, 0.2247, 0.292], ["Sc", 0.1839, 0.0464, 0.3116], ["O", 0.5116, 0.3428, 0.4405], ["O", 0.581, 0.4142, 0.7758], ["Sc", 0.8617, 0.0141, 0.5341], ["O", 0.2377, 0.4217, 0.6464], ["Al", 0.7883, 0.7843, 0.6182], ["O", 0.9953, 0.4898, 0.3501], ["Sc", 0.6335, 0.4303, 0.5788], ["O", 0.8652, 0.5678, 0.7049], ["O", 0.0212, 0.2487, 0.4581], ["O", 0.96, 0.7094, 0.4519], ["Sc", 0.4128, 0.1615, 0.6391], ["Sc", 0.9456, 0.5477, 0.7807], ["Sc", 0.8647, 0.7506, 0.3925], ["Sc", 0.1882, 0.813, 0.6953], ["O", 0.4281, 0.3809, 0.5421], ["Sc", 0.9495, 0.3693, 0.5077], ["Sc", 0.7067, 0.4038, 0.4262], ["Sc", 0.8357, 0.4656, 0.303], ["Sc", 0.33, 0.6395, 0.4399], ["O", 0.3505, 0.1354, 0.367], ["Al", 0.3643, 0.3838, 0.6673], ["O", 0.1581, 0.6467, 0.6438], ["O", 0.6558, 0.4399, 0.269], ["Sc", 0.8239, 0.9924, 0.7147], ["O", 0.5817, 0.1385, 0.2513], ["O", 0.0978, 0.4869, 0.7766], ["O", 0.1238, 0.8148, 0.5428], ["O", 0.0063, 0.9496, 0.3644], ["O", 0.926, 0.8769, 0.5707], ["Sc", 0.2079, 0.5424, 0.7069], ["Sc", 0.7238, 0.1434, 0.3161], ["O", 0.0677, 0.1518, 0.5601], ["O", 0.8052, 0.7585, 0.3071], ["O", 0.5174, 0.381, 0.6522], ["O", 0.8335, 0.6322, 0.8094], ["O", 0.0033, 0.4026, 0.6721], ["O", 0.24, 0.2708, 0.7896], ["H", 0.6324, 0.1904, 0.2192], ["H", 0.9309, 0.3331, 0.254], ["H", 0.9977, 0.7145, 0.2546], ["H", 0.6916, 0.9786, 0.2213], ["H", 0.2852, 0.9172, 0.792], ["H", 0.3514, 0.5684, 0.8723], ["H", 0.9221, 0.2672, 0.8992], ["H", 0.7377, 0.5638, 0.806]]}, "structure_after_r2scan": {"lattice_angstrom": [[11.424, 0.0, 0.0], [-5.712, 9.894, 0.0], [0.0, 0.0, 23.888]], "sites_fractional": [["W", 0.178, 0.7479, 0.0686], ["Se", 0.8462, 0.4168, 0.9978], ["Se", 0.845, 0.4177, 0.1377], ["W", 0.3453, 0.084, 0.0683], ["Se", 0.0131, 0.7497, 0.9981], ["Se", 0.0114, 0.7498, 0.1379], ["W", 0.1789, 0.249, 0.0691], ["Se", 0.8461, 0.9154, 0.9975], ["Se", 0.8455, 0.9151, 0.1376], ["W", 0.3447, 0.5827, 0.0686], ["Se", 0.0137, 0.2495, 0.9988], ["Se", 0.0108, 0.248, 0.1383], ["W", 0.5121, 0.915, 0.0675], ["Se", 0.1782, 0.5821, 0.9984], ["Se", 0.1777, 0.5814, 0.139], ["W", 0.5127, 0.4172, 0.0681], ["Se", 0.1794, 0.084, 0.9982], ["Se", 0.1788, 0.0824, 0.1387], ["W", 0.6784, 0.7491, 0.0675], ["Se", 0.3447, 0.4158, 0.9988], ["Se", 0.3464, 0.4168, 0.1389], ["W", 0.8468, 0.0821, 0.0673], ["Se", 0.5107, 0.7481, 0.9978], ["Se", 0.5125, 0.7494, 0.138], ["W", 0.679, 0.2509, 0.0675], ["Se", 0.3443, 0.9157, 0.9987], ["Se", 0.3461, 0.9165, 0.1378], ["W", 0.8451, 0.5834, 0.0676], ["Se", 0.5116, 0.2501, 0.998], ["Se", 0.5122, 0.2511, 0.1377], ["W", 0.0131, 0.9168, 0.0678], ["Se", 0.6784, 0.5826, 0.9976], ["Se", 0.6792, 0.5839, 0.1381], ["W", 0.0119, 0.4158, 0.0684], ["Se", 0.6792, 0.083, 0.9977], ["Se", 0.6805, 0.0828, 0.1356], ["O", 0.997, 0.0714, 0.6638], ["O", 0.2282, 0.7469, 0.4093], ["O", 0.0312, 0.0562, 0.2637], ["O", 0.4177, 0.0193, 0.4767], ["O", 0.5218, 0.6883, 0.5014], ["O", 0.3353, 0.7491, 0.2772], ["O", 0.7496, 0.3561, 0.6293], ["Al", 0.5532, 0.8143, 0.5564], ["Sc", 0.4196, 0.4175, 0.7938], ["O", 0.7746, 0.6104, 0.6037], ["Sc", 0.3272, 0.4852, 0.295], ["Sc", 0.9353, 0.5167, 0.6342], ["O", 0.9999, 0.63, 0.2715], ["O", 0.9484, 0.9399, 0.7635], ["Sc", 0.5224, 0.81, 0.3174], ["O", 0.216, 0.157, 0.4626], ["Sc", 0.899, 0.682, 0.5313], ["Sc", 0.0276, 0.0745, 0.4213], ["O", 0.5529, 0.2047, 0.5624], ["Sc", 0.1084, 0.6716, 0.4776], ["Sc", 0.392, 0.186, 0.5053], ["O", 0.2685, 0.1839, 0.678], ["O", 0.7155, 0.9319, 0.3601], ["Sc", 0.5051, 0.2466, 0.2988], ["O", 0.2944, 0.7117, 0.5214], ["O", 0.8058, 0.3309, 0.7608], ["Sc", 0.689, 0.1574, 0.6217], ["O", 0.7031, 0.5135, 0.5026], ["Sc", 0.0928, 0.997, 0.6088], ["O", 0.6531, 0.6526, 0.4102], ["O", 0.6726, 0.2696, 0.3514], ["O", 0.4118, 0.5062, 0.7199], ["Sc", 0.6549, 0.8276, 0.4331], ["Sc", 0.1913, 0.2975, 0.508], ["O", 0.707, 0.8549, 0.5915], ["O", 0.5612, 0.1484, 0.688], ["Sc", 0.3731, 0.9443, 0.264], ["O", 0.6921, 0.9579, 0.2606], ["O", 0.3402, 0.9362, 0.6472], ["O", 0.1537, 0.3627, 0.2591], ["Sc", 0.1609, 0.6648, 0.3269], ["Sc", 0.6711, 0.3652, 0.7148], ["O", 0.3557, 0.7271, 0.7149], ["O", 0.332, 0.0996, 0.2571], ["O", 0.4468, 0.6866, 0.6115], ["Sc", 0.471, 0.9477, 0.7134], ["O", 0.7572, 0.2731, 0.4696], ["O", 0.4312, 0.3893, 0.325], ["Sc", 0.8496, 0.9319, 0.3025], ["Sc", 0.9137, 0.7535, 0.7398], ["O", 0.4943, 0.9833, 0.3349], ["Sc", 0.5331, 0.5206, 0.4778], ["O", 0.7747, 0.5356, 0.3664], ["O", 0.2823, 0.0667, 0.5723], ["Sc", 0.0163, 0.2422, 0.6202], ["O", 0.617, 0.9001, 0.7215], ["Al", 0.902, 0.2744, 0.7263], ["O", 0.8413, 0.1814, 0.5646], ["O", 0.1563, 0.2159, 0.3548], ["O", 0.3236, 0.4864, 0.847], ["Sc", 0.1081, 0.1141, 0.7385], ["O", 0.8104, 0.1397, 0.6779], ["O", 0.5337, 0.9621, 0.5764], ["O", 0.0937, 0.4918, 0.4552], ["O", 0.2437, 0.5302, 0.359], ["O", 0.0711, 0.721, 0.7642], ["O", 0.9536, 0.5279, 0.5458], ["O", 0.1149, 0.3939, 0.5554], ["O", 0.8292, 0.2907, 0.2573], ["O", 0.3295, 0.44, 0.4489], ["O", 0.052, 0.8518, 0.6717], ["O", 0.5138, 0.6419, 0.2872], ["Sc", 0.3538, 0.9505, 0.392], ["O", 0.6689, 0.9541, 0.4965], ["Sc", 0.0591, 0.3718, 0.3844], ["O", 0.9854, 0.1993, 0.761], ["O", 0.9215, 0.1825, 0.3334], ["O", 0.4721, 0.7679, 0.3982], ["O", 0.8684, 0.9152, 0.461], ["Sc", 0.315, 0.8992, 0.5584], ["Sc", 0.5196, 0.7116, 0.6902], ["O", 0.9902, 0.349, 0.8745], ["Sc", 0.2516, 0.581, 0.5841], ["O", 0.7517, 0.7697, 0.6908], ["O", 0.2146, 0.8753, 0.3202], ["Sc", 0.3372, 0.2878, 0.395], ["Sc", 0.6306, 0.5646, 0.3157], ["Sc", 0.6137, 0.0937, 0.5042], ["O", 0.3216, 0.9429, 0.7587], ["Sc", 0.1158, 0.3445, 0.8218], ["Al", 0.0627, 0.2098, 0.292], ["Sc", 0.177, 0.0319, 0.3115], ["O", 0.507, 0.3281, 0.44], ["O", 0.5747, 0.4018, 0.7751], ["Sc", 0.8548, 0.9958, 0.5347], ["O", 0.23, 0.3985, 0.6459], ["Al", 0.785, 0.7657, 0.619], ["O", 0.9892, 0.4759, 0.3496], ["Sc", 0.63, 0.4137, 0.5785], ["O", 0.8607, 0.5514, 0.7068], ["O", 0.0159, 0.2328, 0.4578], ["O", 0.9529, 0.6916, 0.451], ["Sc", 0.408, 0.1455, 0.6404], ["Sc", 0.944, 0.5289, 0.7844], ["Sc", 0.8595, 0.7361, 0.3916], ["Sc", 0.1845, 0.7959, 0.6957], ["O", 0.4266, 0.3654, 0.5416], ["Sc", 0.9431, 0.3535, 0.5077], ["Sc", 0.7023, 0.389, 0.4249], ["Sc", 0.8308, 0.4523, 0.3014], ["Sc", 0.3239, 0.6233, 0.4389], ["O", 0.3441, 0.121, 0.3671], ["Al", 0.3601, 0.3674, 0.6683], ["O", 0.1536, 0.6319, 0.643], ["O", 0.6496, 0.4262, 0.2682], ["Sc", 0.8212, 0.9762, 0.7142], ["O", 0.5738, 0.1257, 0.2518], ["O", 0.0994, 0.4771, 0.7733], ["O", 0.1189, 0.8006, 0.5415], ["O", 0.9989, 0.9346, 0.3639], ["O", 0.9206, 0.8611, 0.5713], ["Sc", 0.2072, 0.5266, 0.7044], ["Sc", 0.7173, 0.1301, 0.3155], ["O", 0.0608, 0.1344, 0.5603], ["O", 0.7998, 0.7441, 0.3061], ["O", 0.5129, 0.3656, 0.6518], ["O", 0.8319, 0.6163, 0.8115], ["O", 0.9995, 0.3882, 0.6712], ["O", 0.2352, 0.2617, 0.7909], ["H", 0.6274, 0.1792, 0.2206], ["H", 0.9233, 0.3171, 0.2519], ["H", 0.9915, 0.7002, 0.253], ["H", 0.6845, 0.97, 0.2211], ["H", 0.2765, 0.897, 0.7926], ["H", 0.3451, 0.5667, 0.8677], ["H", 0.9125, 0.29, 0.8963], ["H", 0.7361, 0.5483, 0.8084]]}, "definitions": "The barrier for holes is the channel's valence edge less the insulator's, and that for electrons is the insulator's conduction edge less the channel's. By our own rule, the glass's valence edge passes over one filled level for every 20 anions, which in oxides usually puts it 0.2 to 0.7 eV under the highest, and with nitrogen can put it further. Its conduction edge passes over up to as many empty levels that are spread over fewer than ten atoms.", "run_times": ["r²SCAN and HSE06 on the channel in our DFT code, 2 runs (3 to 12 atoms): 24 to 45 s each on 16 vCPUs (AMD EPYC, Intel Xeon).", "melt, quench and vibrations of the glass with PET-MAD, 6 runs (105 atoms): 1,690 to 1,758 s each on 4 vCPUs (AMD EPYC).", "r²SCAN relaxation of the glass in our DFT code, 6 runs (105 atoms): 90 to 302 s each on 16 vCPUs (AMD EPYC, Intel Xeon).", "levels of the glass in our DFT code, once with HSE06 and twice with dielectric-dependent PBE0, 6 runs (105 atoms): 228 to 776 s each on 16 vCPUs (AMD EPYC, Intel Xeon).", "melt and quench of the film with PET-MAD, 16 runs (137 atoms): 1,445 to 3,512 s each on 4 vCPUs (AMD EPYC).", "relaxation of the sheet on the film with PET-MAD and D3, 16 runs (173 atoms): 386 to 1,202 s each on 4 vCPUs (AMD EPYC).", "r²SCAN+rVV10 relaxation of the stack in our DFT code, 16 runs (173 atoms): 85 to 208 s each on 16 vCPUs (AMD EPYC, Intel Xeon)."]}